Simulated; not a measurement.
{"formula": "Ni4Al3Ge", "space_group": "R3", "property": "electric field gradients and quadrupole couplings", "method": {"name": "r²SCAN", "program": "our DFT code", "known_error": "In our tests on 74 crystals, 83 quadrupole couplings of various elements lay typically 10% from the measured ones, and within 25% four times in five, though small ones can be far off."}, "notes": ["The gradients are for atoms at rest. Vzz is the tensor's principal value of largest size. A coupling is the size of eQVzz/h, for the isotope's tabulated quadrupole moment Q (Stone, IAEA, INDC(NDS)-0833, 2021). A site's number counts its element's sites in the structure's order."], "caution": "Some of these results are doubtful; see the notes after them.", "values": {"sites": {"Ni1": {"Vzz_1e21_V_per_m2": 0.85, "asymmetry": 0.0, "isotope": "61Ni", "quadrupole_coupling_size_MHz": 3.34, "highest_NQR_line_MHz": 1.67}, "Ni2": {"Vzz_1e21_V_per_m2": 1.66, "asymmetry": 0.23, "isotope": "61Ni", "quadrupole_coupling_size_MHz": 6.49, "highest_NQR_line_MHz": 3.27}, "Al": {"Vzz_1e21_V_per_m2": -1.88, "asymmetry": 0.23, "Vzz_axis": "at 12° to its shortest bond (to Ni)", "isotope": "27Al", "quadrupole_coupling_size_MHz": 6.65, "highest_NQR_line_MHz": 1.97}, "Ge": {"Vzz_1e21_V_per_m2": -7.14, "asymmetry": 0.0, "isotope": "73Ge", "quadrupole_coupling_size_MHz": 33.8, "highest_NQR_line_MHz": 5.64}}}, "structure": {"cell": {"a": 6.516, "c": 7.869}, "sites": [["Ni", "3a", 0, 0, 0], ["Ni", "9b", 0.0299, 0.2629, 0.4772], ["Al", "9b", 0.1086, 0.7078, 0.9073], ["Ge", "3a", 0, 0, 0.7018]], "relaxed_in": "r²SCAN", "starting_structure": "a calculated one, made by putting other elements into a structure from the Materials Project or the Crystallography Open Database and relaxing it with the learned potential PET-OMat"}, "ground_state": {"method": "r²SCAN", "program": "our DFT code", "energy_above_hull_meV_per_atom": 29, "magnetic_order": "none"}, "notes_on_the_results": {"notes": ["By Löwdin's projections, Al's p orbital along the axis of Vzz holds 0.89 electrons, and the two across it 0.77 each on average. These counts move charge from anions to cations, so they compare only between sites with like neighbours, and to about 0.03 electron. In our tests an imbalance of under 0.2 electron followed the gradient poorly.", "The gradient at Ni1 and Ni2 is less sure than the known error says. In our repeats of gradients over 0.3 × 10²¹ V/m² that passed our other checks, our DFT code's and VASP's sizes differed by over a quarter at 17 of 48 sites of Ni and 12 of 44 of Ir, against 4% of all others.", "At Ni1, Ni2 and Ge, a coarser mesh of k-points may change the gradient by up to a quarter, or by 0.04 × 10²¹ V/m² where it is small."]}, "run_times": {"this_property": ["Our DFT code, r²SCAN single point with electric field gradients, 2 runs (8 atoms): 19 s (2,000 k-points) and 40 s (4,394 k-points) on 16 vCPUs (AMD EPYC).", "Our DFT code, r²SCAN single point (8 atoms, 1,024 k-points): 46 s on 4 vCPUs (AMD EPYC).", "Together these used 19 vCPU-minutes."]}}